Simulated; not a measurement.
{"formula": "Bi2CuPtO6", "space_group": "P2_1/c", "property": "lattice thermal conductivity", "of": {"temperature_K": 300}, "method": {"name": "the phonons' Boltzmann equation with three-phonon, four-phonon and isotope scattering but none by spins, and wave-like tunnelling between branches, on forces from r²SCAN", "program": "The DFT code, phono3py 4.13 and FourPhonon 1.3, with our own scripts for the force constants", "known_error": "In our test of r²SCAN near 300 K on 44 crystals that are bonded in three dimensions, it lay typically 13% above single crystals' measured values and 50% above polycrystals', and one in ten was off by a factor of 2. None of those was a metal or a magnet, or held hydrogen."}, "notes": ["The crystal is taken as perfectly ordered, and any mixing of its elements on one kind of site, as in a solid solution, would usually lower the conductivity, and greatly if their masses differ widely.", "The conductivity is a mean over directions, for the perfect lattice as it is at 0 K, whether or not that survives to this temperature.", "The strongest bonds set the cubic forces' share, which says little of a loosely held atom.", "The carriers' medians are weighted by the heat that each mode carries, and that of the free path needn't be the product of the other two. These medians follow whichever modes still carry the heat, so more scattering can raise them.", "Branches are counted from the lowest at each wavevector.", "The phonons' mesh has 405 wavevectors, and a listed mode's share of the heat is that of all its equivalent wavevectors together. The modes nearest Γ also stand for the longer waves that the mesh misses, so their shares, and those of the lowest frequencies, depend on the mesh.", "Tunnelling between branches is in the conductivity, and is left out of the shares of the heat and of the medians.", "The heat capacity and the diffusivity too are the vibrations' alone.", "Wavevectors q are in the reciprocal axes of the conventional cell.", "The vibrations are calculated without spin–orbit coupling, which can shift them with such heavy atoms.", "The remaining notes are on the crystal's structure and ground state.", "r²SCAN binds monovalent Cu in oxides too weakly against divalent Cu and the metal, by about 0.1 eV for each Cu atom in our test against measurement. So it makes Cu₂O unstable against CuO and Cu, though the real one is stable.", "r²SCAN can choose the wrong magnetic order, or give one to a crystal that really has none."], "caution": "Some of these results are doubtful; see the notes after them.", "values": {"conductivity_W_per_m_K": 5.6, "conductivity_by_axis_W_per_m_K": {"a": 7.4, "b": 5.5, "c": 4.9}, "principal_conductivities_W_per_m_K": [3.9, 5.5, 7.4], "isotopically_pure_conductivity_W_per_m_K": 5.6, "conductivity_in_100_nm_grains_W_per_m_K": 3.6, "conductivity_by_axis_within_one_100_nm_grain_W_per_m_K": {"a": 4.7, "b": 3.5, "c": 3.1}, "frequency_below_which_heat_is_carried_in_100_nm_grains_cm-1": {"50%": 53, "90%": 164}, "percent_of_heat_by_the_lowest_three_branches_in_100_nm_grains": 53, "lattice_thermal_diffusivity_mm2_per_s": 2.2, "isochoric_heat_capacity_MJ_per_m3_K": 2.58, "heat_carriers": {"median_free_path_nm": 50, "median_speed_km_per_s": 2.1, "median_lifetime_ps": 21, "percent_of_heat_capacity_that_carries_half_the_heat": 0.89}, "frequency_below_which_heat_is_carried_cm-1": {"50%": 42, "90%": 127}, "percent_of_heat_by_frequency_cm-1": {"0 to 20": 16, "20 to 40": 33, "40 to 60": 23, "60 to 80": 12, "80 to 100": 4, "100 to 120": 2, "120 to 140": 2, "140 to 160": 2, "160 to 180": 2, "180 to 200": 1, "over 200": 4}, "percent_of_heat_by_branch": {"1": 23, "2": 23, "3": 22, "4": 7, "5": 4, "6": 3, "7 to 60": 17}, "modes_that_carry_the_most_heat": [{"branch": 3, "at": "q = (0, 1/9, 0)", "equivalent_wavevectors": 2, "frequency_cm-1": 28, "speed_km_per_s": 3.9, "lifetime_ps": 67, "percent_of_heat": 2.7}, {"branch": 3, "at": "q = (1/9, 0, −1/5)", "equivalent_wavevectors": 2, "frequency_cm-1": 34, "speed_km_per_s": 4.3, "lifetime_ps": 48, "percent_of_heat": 2.5}, {"branch": 3, "at": "q = (0, 0, 1/5)", "equivalent_wavevectors": 2, "frequency_cm-1": 17, "speed_km_per_s": 2.3, "lifetime_ps": 160, "percent_of_heat": 2.3}, {"branch": 2, "at": "q = (1/9, 1/9, −1/5)", "equivalent_wavevectors": 4, "frequency_cm-1": 23, "speed_km_per_s": 2.1, "lifetime_ps": 96, "percent_of_heat": 2.0}, {"branch": 1, "at": "q = (0, 0, 1/5)", "equivalent_wavevectors": 2, "frequency_cm-1": 16, "speed_km_per_s": 2.6, "lifetime_ps": 110, "percent_of_heat": 2.0}, {"branch": 3, "at": "q = (1/9, 0, 0)", "equivalent_wavevectors": 2, "frequency_cm-1": 33, "speed_km_per_s": 4.2, "lifetime_ps": 40, "percent_of_heat": 2.0}, {"branch": 3, "at": "q = (0, 1/9, 1/5)", "equivalent_wavevectors": 4, "frequency_cm-1": 38, "speed_km_per_s": 3.7, "lifetime_ps": 30, "percent_of_heat": 1.8}, {"branch": 2, "at": "q = (1/9, 1/9, 0)", "equivalent_wavevectors": 4, "frequency_cm-1": 21, "speed_km_per_s": 2.1, "lifetime_ps": 87, "percent_of_heat": 1.8}], "heat_capacity_weighted_anharmonic_linewidth_percent_of_frequency": 2.3, "cubic_forces_at_classical_thermal_displacements_percent_of_harmonic": 15, "four_phonon_percent_of_heat_carrying_phonons_scattering": 4, "tunnelling_percent_of_conductivity": 7}, "structure": {"cell": {"a": 5.441, "b": 5.394, "c": 10.367, "beta": 120.7}, "sites": [["Bi", "4e", 0.2164, 0.0525, 0.7127], ["Cu", "2a", 0, 0, 0], ["Pt", "2d", 0.5, 0, 0.5], ["O", "4e", 0.1812, 0.6901, 0.0011], ["O", "4e", 0.1975, 0.0589, 0.2837], ["O", "4e", 0.347, 0.2175, 0.071]], "relaxed_in": "r²SCAN", "starting_structure": "a calculated one from the Alexandria database"}, "ground_state": {"method": "r²SCAN", "program": "dft", "energy_above_hull_meV_per_atom": 72, "magnetic_order": "antiferromagnetic"}, "notes_on_the_results": {"notes": ["The force constants were fitted to the forces in 36 randomly displaced supercells, without the long-range forces of Born charges, which couldn't be calculated.", "The direction of the lowest principal value lies 1° from the normal to a and b.", "The forces are those of the antiferromagnetic state that was calculated, at 0 K. Its spins then have less symmetry than the crystal, so the fit averages the force constants over their domains, and misses the harmonic forces by 2.1%. Heat that the spins carry is left out, and so is their scattering of phonons. That scattering would lower the lattice's part, above all where the spins are disordered. In our test at 300 K, MnF₂, MnO and MnTe, and NiO and Fe₂O₃ with a U, came out at 0.7 to 1.4 times their measured conductivities, but Cr₂O₃ at 3.4 times.", "The conductivity would be 4% higher without four-phonon scattering, and unchanged in the relaxation-time approximation.", "Our own correction for the longest sound waves, which phono3py's mesh samples poorly, gives 13% of the conductivity.", "The grains' walls are taken to scatter every phonon. The conductivity in grains includes 0.37 W/(m K) of tunnelling, which was calculated again with the walls' scattering added to the modes' widths. The values by axis within one grain include tunnelling.", "Tunnelling isn't calculated again for the mean values without four-phonon scattering and with one isotope of each element, but is held at 0.38 W/(m K).", "By the fitted force constants, the lowest optical mode at Γ is 66 cm⁻¹, moving the atoms mostly along b, with 93% of its kinetic energy on Bi; and the lowest mode of the waves that double the cell, at q = (0, 0, 1/2), is 40 cm⁻¹, with 56% of its kinetic energy on Bi, 23% on Pt and 14% on O. A mode can be low because its atoms are heavy, so these shares needn't show which atom is held most loosely.", "A separate calculation of its harmonic spectrum, by frozen waves, found no imaginary mode at its own wavevectors.", "The remaining notes are on the crystal's structure and ground state.", "The ground state's band edges weren't searched for again with spin–orbit coupling, so its gap with that may be too wide.", "Without a U, the gap in r²SCAN of a compound with moments on an open d shell can be several times too narrow."]}, "run_times": {"this_property": ["Drawing of randomly displaced supercells: 2 s on 4 vCPUs (AMD EPYC).", "r²SCAN single point, 40 runs (spin-polarised): from 36 s (120 atoms, 6 k-points) to 6.5 min (200 atoms, 3 k-points) on 16 vCPUs, summing to 84 min.", "PBEsol+U single point, 4 runs (40 atoms, spin-polarised): from 16 s (24 k-points) to 53 s (96 k-points) on 16 vCPUs (Intel Xeon), summing to 2.8 min.", "PBEsol+U search for the lowest filling of the orbitals (40 atoms, 9 k-points, spin-polarised, light settings): 74 s on 4 vCPUs (Intel Xeon).", "PBEsol+U relaxation (40 atoms, 36 k-points, spin-polarised, 8 steps): 97 s on 16 vCPUs (Intel Xeon).", "PBEsol+U single point with band energies, 2 runs (40 atoms, 90 k-points, spin-polarised): 1.9 min (bands at 37 k-points) and 2.6 min (bands at 155 k-points) on 16 vCPUs (Intel Xeon).", "phono3py and FourPhonon, phonon Boltzmann transport with three-phonon scattering and randomly sampled four-phonon processes, after a fit of force constants to given forces (20 atoms, 405 three-phonon q-points): 6.6 min on 16 vCPUs (AMD EPYC).", "Together these used 27 vCPU-hours."]}}